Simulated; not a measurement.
{"formula": "Cs2CuF4", "space_group": "Cmce", "property": "relaxed structure and formation energy", "method": {"name": "r²SCAN+U (U = 3 eV on Cu)", "program": "dft", "known_error": "On oxides, oxysalts and halides of mono- and divalent Cu in our tests, each left out of the fit of its elements' energies, it missed measured formation enthalpies by 0.02 eV per atom on average. Its competing phases and elements may have used any of our builds. Put on one zero, their energies agreed within 0.13 meV per atom in nine of ten, but about one magnetic run in fifty ended in another state."}, "notes": ["A learned potential took the relaxation's first steps, and DFT finished it. No distortion of lower symmetry was looked for, except any that an order of spins or orbitals brings, so the crystal may be unstable against one.", "The hull is built from a list of measured and predicted phases of these elements, in the same method. Most of those were relaxed by a learned potential and then loosely by DFT, which in a few left the potential's cell as it was.", "The energies of the metals with a U, and of O₂, F₂ and Cl₂, each have a shift that is fitted to measured formation enthalpies.", "A label such as F1 counts that element's sites, in the structure's order.", "The formation energy is relative to bcc Cs, Cu's fitted energy and F₂'s fitted energy.", "In our tests on five chlorides and bromides, the gap in r²SCAN with a U was up to 1.5 eV too narrow. We have tested no fluoride, whose gap may be several eV too narrow.", "r²SCAN+U can choose the wrong magnetic order, or give one to a crystal that really has none."], "caution": "Some of these results are doubtful; see the notes after them.", "values": {"formation_energy_eV_per_atom": -2.569, "energy_above_hull_meV_per_atom": 0, "band_gap_eV": 3.32, "gap_is_direct": false, "least_direct_gap_eV": 3.6, "density_g_per_cm3": 4.95, "volume_Å3_per_atom": 19.44, "magnetic_order": "ferromagnetic", "kind_of_order_is_decided_in_this_method": false, "net_moment_μB_per_formula_unit": 1.0, "dimensions_of_bonding": 3, "is_polar": false, "nearest_neighbours_Å": {"Cu–F": 1.91, "Cs–F": 3.01}, "neighbours": {"Cs": "9 F (4 at 3.01, 1 at 3.07 and 4 at 3.11 Å)", "Cu": "6 F (2 at 1.91, 2 at 1.92 and 2 at 2.49 Å)", "F1": "1 Cu at 1.92 Å and 5 Cs (1 at 3.07 and 4 at 3.11 Å)", "F2": "2 Cu at 1.91 and 2.49 Å (180° apart) and 4 Cs at 3.01 Å"}, "shortest_distances_of_other_pairs_Å": {"Cs–Cu": 3.72}, "lowest_mixture_of_other_formulas": [{"formula": "Cs4Cu3F10", "space_group": "C2/m", "share_of_atoms": 0.809, "formation_energy_eV_per_atom": -2.459, "structure_is_from": "the Materials Project"}, {"formula": "CsF", "space_group": "Fm-3m", "share_of_atoms": 0.191, "formation_energy_eV_per_atom": -2.867, "structure_is_from": "the Materials Project"}], "energy_above_that_mixture_meV_per_atom": -32}, "structure": {"cell": {"a": 14.062, "b": 6.222, "c": 6.222}, "sites": [["Cs", "8d", 0.3553, 0, 0], ["Cu", "4a", 0, 0, 0], ["F", "8d", 0.1367, 0, 0], ["F", "8f", 0, 0.2176, 0.2176]], "relaxed_in": "r²SCAN+U (U = 3 eV on Cu)", "before_relaxation": {"source": "a guess, made by putting other elements into another crystal's structure, and relaxing or resizing it with learned potentials", "space_group": "Cmce", "cell": {"a": 13.956, "b": 6.236, "c": 6.237}, "sites": [["Cs", "8d", 0.355, 0, 0], ["Cu", "4a", 0, 0, 0], ["F", "8d", 0.1375, 0, 0], ["F", "8f", 0, 0.2177, 0.2158]]}}, "notes_on_the_results": {"notes": ["Through its 6 F, Cu shares corners with 4 Cu (Cu–F–Cu 180°). That count leaves out Cs.", "Another structure of this formula, one built by analogy with a form of K₂CuF₄, in space group I4/mcm, lies 11 meV per atom above the crystal.", "The relaxed crystal is itself among the listed phases, one built by analogy with a form of Cs₂AgF₄.", "The magnetic order is undecided, since the lowest states are too close to rank with confidence.", "Occupations of the d shells' natural orbitals, out of 1 for each spin, with U = 3 eV on Cu: Cu, majority 1.00 × 3, 0.99 × 2 and minority 1.00 × 3, 0.98, 0.24.", "The electrons with a U may settle in several states, and this is the lowest that a search found in this cell.", "The band gap runs from the top of the valence bands at Γ in the majority spin to the bottom of the conduction bands at the zone-boundary point k = (1, 0, 0.5) in the other. The least direct gap within one spin lies at Γ. Here k is in the reciprocal axes of the conventional cell."]}, "run_times": {"relaxation_and_ground_state": ["The learned potential PET-MAD, first guess at the structure, which DFT may not use (14 atoms): 15 s on 4 vCPUs (Intel Xeon).", "r²SCAN+U single point, 14 runs: from 8 s (14 atoms, 36 k-points, light settings) to 43 s (28 atoms, 24 k-points, spin-polarised, light settings) on 4 vCPUs (Intel Xeon), summing to 5.0 min.", "r²SCAN+U single point, 8 runs (spin-polarised): from 6 s (28 atoms, 18 k-points, light settings) to 67 s (56 atoms, 72 k-points) on 16 vCPUs, summing to 4.1 min.", "r²SCAN+U search for the lowest filling of the orbitals, 2 runs (14 atoms, 15 k-points, spin-polarised, light settings): 12 to 69 s each on 4 vCPUs (Intel Xeon).", "r²SCAN+U relaxation (14 atoms, 36 k-points, spin-polarised, 5 steps): 13 s on 16 vCPUs (Intel Xeon).", "r²SCAN+U single point with band energies, 2 runs (14 atoms, 288 k-points, spin-polarised): 30 s (bands at 63 k-points) and 31 s (bands at 33 k-points) on 16 vCPUs (Intel Xeon).", "Together these used 1.9 vCPU-hours."]}}